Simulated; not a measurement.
{"formula": "Mn2NiPt8", "space_group": "C2/m", "property": "magnetic ground state among collinear orders", "method": {"name": "r²SCAN", "program": "dft", "known_error": "On metals of V to Ni other than oxides and halides in our tests, it told rightly whether a magnet has a net moment or is an antiferromagnet in 82 of 96, made strong magnets' net moments 14% too large on average, and gave moments to 13 of 22 that have no magnetic order. Its competing phases and elements may have used any of our builds. Put on one zero, their energies agreed within 0.13 meV per atom in nine of ten, but about one magnetic run in fifty ended in another state."}, "notes": ["The moments are spins alone, and a site's is that within a sphere whose radius is about 0.4 of its atom's shortest bond.", "A label such as Pt1 counts that element's sites, in the structure's order.", "The values with spin–orbit coupling rest on a further run, with no atom moved and the spins started along c. All the others leave it out.", "Moments that are too large can reverse the polarisation's sign, as they do in iron.", "In our tests r²SCAN made most magnetic metals' net moments too large, a few by over half. A weak moment can be several times too large, and even a large one may not be real."], "caution": "Some of these results are doubtful; see the notes after them.", "values": {"magnetic_order": "ferrimagnetic", "kind_of_order_is_decided_in_this_method": true, "net_moment_μB_per_formula_unit": 1.53, "magnetisation_T": 0.11, "site_moments_μB": {"Mn": [3.98, -4.01], "Ni": 1.05, "Pt1": 0.08, "Pt2": 0.07, "Pt3": [0.1, 0.02], "Pt4": [0.16, 0.04]}, "spin_polarisation_at_fermi_level_percent": -18, "with_spin_orbit": {"sizes_of_spin_moments_μB": {"Mn": 3.98, "Ni": 0.98, "Pt": {"from": 0.03, "to": 0.15}}, "net_spin_moment_μB_per_formula_unit": 1.44}, "without_it_on_the_same_k_points": {"sizes_of_spin_moments_μB": {"Mn": 4.0, "Ni": 1.04, "Pt": {"from": 0.03, "to": 0.17}}, "net_spin_moment_μB_per_formula_unit": 1.54}, "list_of_orders": [{"order": "the ground state's order (spins opposed in all of the Mn–Mn pairs at 2.88 Å, all at 4.66 Å and all at 6.07 Å)", "energy_meV_per_magnetic_atom": -29}, {"order": "spins opposed in none of the Mn–Mn pairs at 2.88 Å, all at 4.66 Å and all at 6.07 Å", "energy_meV_per_magnetic_atom": -27}, {"order": "spins opposed in all of the Mn–Mn pairs at 2.88 Å, none at 4.66 Å and none at 6.07 Å", "energy_meV_per_magnetic_atom": -24}, {"order": "spins opposed in all of the Mn–Mn pairs at 2.88 Å, none at 4.66 Å and all at 6.07 Å", "energy_meV_per_magnetic_atom": -18.5}, {"order": "parallel spins", "energy_meV_per_magnetic_atom": 0}]}, "structure": {"cell": {"a": 14.005, "b": 3.91, "c": 6.165, "beta": 105.85}, "sites": [["Mn", "4i", 0.274, 0, 0.3579], ["Ni", "2a", 0, 0, 0], ["Pt", "4i", 0.0936, 0, 0.4465], ["Pt", "4i", 0.1801, 0, 0.9147], ["Pt", "4i", 0.3617, 0, 0.8109], ["Pt", "4i", 0.4534, 0, 0.2721]], "relaxed_in": "r²SCAN", "starting_structure": "a calculated one from the Alexandria database"}, "ground_state": {"method": "r²SCAN", "program": "dft", "energy_above_hull_meV_per_atom": 78}, "notes_on_the_results": {"notes": ["By their coarse meshes of k-points, the list's energies can be several meV off.", "The polarisation is averaged over about 0.1 eV, and is negative since it favours the minority spin.", "Spins are opposed in all of the Mn–Mn pairs at 2.83 Å and in half of the Mn–Ni pairs at 3.87 Å.", "This is the lowest state found from 13 collinear starts. The list's distances and energies, per Mn or Ni atom, are from rougher runs with fewer k-points, on the structure relaxed from parallel spins. With the two compared states relaxed and with the full k-points, this state lies 33 meV per Mn or Ni atom below parallel spins. The list leaves out further states, from −11.6 up.", "In its magnetic order, a distortion shifts atoms by up to 0.02 Å, which is averaged out in the structure that is given."]}}